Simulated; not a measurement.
{"formula": "TiV2Ir9", "space_group": "P4/mmm", "property": "electric field gradients and quadrupole couplings", "method": {"name": "r²SCAN", "program": "dft", "known_error": "These runs use's own PAW data, which differ from the ground state's."}, "notes": ["The gradients are for atoms at rest. Vzz is the tensor's principal value of largest size. A coupling is the size of eQVzz/h, for the isotope's tabulated quadrupole moment Q (Stone, IAEA, INDC(NDS)-0833, 2021). A site's number counts its element's sites in the structure's order.", "Spin–orbit coupling is left out, which can move the gradients at and beside Ir. In our tests it moved some heavy elements' by next to nothing, and Bi's in Bi₂Se₃ by over half."], "caution": "Some of these results are doubtful; see the notes after them.", "structure": {"cell": {"a": 3.822, "c": 11.477}, "sites": [["Ti", "1a", 0, 0, 0], ["V", "2g", 0, 0, 0.3322], ["Ir", "1c", 0.5, 0.5, 0], ["Ir", "2e", 0, 0.5, 0.5], ["Ir", "2h", 0.5, 0.5, 0.3348], ["Ir", "4i", 0, 0.5, 0.1712]], "relaxed_in": "r²SCAN", "starting_structure": "a calculated one from the Alexandria database"}, "values": {"sites": {"Ti": {"Vzz_1e21_V_per_m2": 0.24, "asymmetry": 0.0, "isotope": "49Ti", "quadrupole_coupling_size_MHz": 1.4, "highest_NQR_line_MHz": 0.301}, "V": {"Vzz_1e21_V_per_m2": 0.03}, "Ir1": {"Vzz_1e21_V_per_m2": -5.79, "asymmetry": 0.0, "Vzz_axis": "along c", "isotope": "191Ir", "quadrupole_coupling_size_MHz": 114, "highest_NQR_line_MHz": 57.1}, "Ir2": {"Vzz_1e21_V_per_m2": -4.73, "asymmetry": 0.1, "Vzz_axis": "at right angles to c", "isotope": "191Ir", "quadrupole_coupling_size_MHz": 93.4, "highest_NQR_line_MHz": 46.8}, "Ir3": {"Vzz_1e21_V_per_m2": -4.47, "asymmetry": 0.0, "Vzz_axis": "along c", "isotope": "191Ir", "quadrupole_coupling_size_MHz": 88.3, "highest_NQR_line_MHz": 44.1}, "Ir4": {"Vzz_1e21_V_per_m2": -4.66, "asymmetry": 0.13, "Vzz_axis": "at right angles to c", "isotope": "191Ir", "quadrupole_coupling_size_MHz": 91.9, "highest_NQR_line_MHz": 46.1}}}, "ground_state": {"method": "r²SCAN", "program": "dft", "energy_above_hull_meV_per_atom": 3, "magnetic_order": "none"}, "notes_on_the_results": {"notes": ["By Löwdin's projections in the DFT code, Ir1's d orbitals hold 7.92 electrons, and dxy + dx²−y² − (dxz + dyz)/2 − dz² is +0.08, with z along the axis of Vzz; Ir2's d orbitals hold 7.89 electrons, and dxy + dx²−y² − (dxz + dyz)/2 − dz² is +0.04, with z along the axis of Vzz; Ir4's d orbitals hold 7.90 electrons, and dxy + dx²−y² − (dxz + dyz)/2 − dz² is +0.04, with z along the axis of Vzz. These counts move charge from anions to cations, so they compare only between sites with like neighbours, and to about 0.03 electron. A positive imbalance makes Vzz more positive, but uneven p orbitals, which aren't counted, often outweigh it.", "The gradient at Ir1, Ir2, Ir3 and Ir4 is less sure than the known error says.", "At Ti and V, a coarser mesh of k-points may change the gradient by up to a quarter, or by 0.04 × 10²¹ V/m² where it is small.", "At V the asymmetry comes out as 0.00, and 51V's coupling and highest NQR line as 0.036 and 0.008 MHz. Only Vzz is given as a value, and it shows only that the gradient is near zero, since in a metal so small a one may be mostly the k-mesh's noise."]}, "run_times": {"this_property": ["r²SCAN single point with electric field gradients (12 atoms, 1,152 k-points): 93 s on 4 vCPUs (Intel Xeon).", "r²SCAN single point with electric field gradients on a coarser k-mesh as a check (12 atoms, 486 k-points): 19 s on 4 vCPUs (Intel Xeon).", "r²SCAN single point (12 atoms, 486 k-points): 28 s on 4 vCPUs (AMD EPYC).", "Together these used 9.3 vCPU-minutes."]}}